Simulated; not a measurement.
{"formula": "SrCu9Si4", "space_group": "I4/mcm", "property": "Bader charges", "method": {"name": "r²SCAN, with Bader's analysis of the density", "program": "our DFT code", "known_error": "In our tests on over 100 crystals, our DFT code's and VASP's mean charges of an element differed by 0.01 e in the median, and by about 0.3 e at most, in perchlorates, where our DFT code's match a calculation with all the electrons."}, "notes": ["Sites are numbered by element in the order of the structure's list, and are given only where an element's atoms differ by 0.05 e or more.", "A Bader charge is not an oxidation state: in a salt it's usually smaller, and in an alloy it also counts how the atoms share the space.", "Our own script averages the atoms' charges, and gives any maximum of the density on a bond between two like atoms of a non-metal or metalloid to those atoms.", "Electrons between the atoms, as in an electride, count as an atom's unless the density has a maximum there."], "values": {"mean_charges_e": {"Sr": 1.39, "Cu": -0.12, "Si": -0.07}, "charges_of_unlike_sites_e": {"Cu1": -0.22, "Cu2": -0.12, "Cu3": -0.1}, "mean_basin_volumes_Å3": {"Sr": 17.2, "Cu": 12.4, "Si": 14.9}}, "structure": {"cell": {"a": 8.087, "c": 11.531}, "sites": [["Sr", "4a", 0, 0, 0.25], ["Cu", "4d", 0, 0.5, 0], ["Cu", "16k", 0.0643, 0.2041, 0], ["Cu", "16l", 0.1229, 0.6229, 0.3176], ["Si", "16l", 0.1758, 0.6758, 0.1157]], "relaxed_in": "r²SCAN", "starting_structure": "a measured one from the Crystallography Open Database"}, "ground_state": {"method": "r²SCAN", "program": "our DFT code", "energy_above_hull_meV_per_atom": 0, "magnetic_order": "none"}, "run_times": {"this_property": ["Our DFT code, r²SCAN single point with Bader charges (28 atoms, 6×6×6 k-mesh): 30 s on 16 vCPUs (AMD EPYC)."]}}